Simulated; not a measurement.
{"series": "Rh(chd)* → Rh(cyclo[CH2CHCHCHCHCH])* + H* (chd is 1,3-cyclohexadiene, C6H8), on the clean faces of conductors", "what_changes": "the face", "about": "These values are gathered from the members' own records, and the series may have further members that aren't given here. A pair of members is compared in the methods that have both. The methods disagree on it if two put it in opposite orders, each by more than any stated margin, and it's otherwise too close to tell if one is within that margin. Signs are counted likewise. A percentage is null where the mean size is within the margin. Agreement between methods doesn't show that they're right.", "quantities": [{"quantity": "the reaction's energy, in eV", "methods_and_checks": ["Plane-wave PAW DFT. rev-vdW-DF2 made the structures and vibrations, from starts that learned potentials proposed, and r²SCAN+rVV10, optB88-vdW and RPBE are single points on those structures. optB88-vdW is close kin to rev-vdW-DF2, so their agreement shows little, and RPBE has no dispersion, so it binds large fragments too weakly. A star marks what is adsorbed. Each fragment is alone in its cell on a clean face, where a film that grows is crowded and rough. Energies are electronic, with no zero-point energy unless they say so. Against 9 binding energies of H, O and small molecules on Ru, Rh and Ir, derived from measurements, the mean absolute error was 0.33 eV (29% of the mean size) in rev-vdW-DF2, 0.49 (43%) in r²SCAN+rVV10, 0.33 (29%) in optB88-vdW and 0.29 (25%) in RPBE. In rev-vdW-DF2, all of them were too strong. RPBE's error is mostly that of NH₃ and two alkanes, which it binds too weakly or not at all. In rev-vdW-DF2, 7 differences between them of over 0.2 eV (0.61 on average) were 25% off, and 100% had the right sign. So rev-vdW-DF2 missed our pass mark (0.2 eV and 25%, with differences under 50% off and 85% right in sign). Trends between faces are barely tested. No measured case had a halogen, a precursor or a large ligand, or was on Mo or a compound. In all 26 whole reactions that were checked against tabulated enthalpies (of metal halides, carbonyls and RuO₄), all four methods put the way from the gaseous precursor to the film too far uphill, by a mean 1.6 to 1.9 eV a molecule (47% to 57% of the mean size). Their spread doesn't show this error, and how it's shared among the steps is unknown."], "members": [{"member": "Rh(100)", "note": "Rh(cyclo[CH2CHCHCHCHCH])* is 0.23 eV higher in rev-vdW-DF2 in the lowest pose found with no bond past the usual limit.", "rev-vdW-DF2": -0.57, "r²SCAN+rVV10": -0.71, "optB88-vdW": -0.49, "RPBE": -0.19}, {"member": "Rh(111)", "rev-vdW-DF2": -0.45, "r²SCAN+rVV10": -0.64, "optB88-vdW": -0.33, "RPBE": 0.3}, {"member": "Rh(211)", "note": "Rh(cyclo[CH2CHCHCHCHCH])* has a ring that lies on the slab, and holds its Rh by only one carbon, so it's well on the way to splitting.", "rev-vdW-DF2": -0.44, "r²SCAN+rVV10": -0.55, "optB88-vdW": -0.35, "RPBE": -0.31}], "agreement": {"margin": 0.05, "all methods but RPBE": {"on_each_member's_sign": {"agree": 3, "disagree": 0}, "on_each_pair's_order": {"agree": 2, "disagree": 0, "too_close_to_tell": 1}}, "all methods": {"on_each_member's_sign": {"agree": 2, "disagree": 1}, "on_each_pair's_order": {"agree": 1, "disagree": 2}}, "r²SCAN+rVV10 against rev-vdW-DF2": {"on_each_member's_sign": {"agree": 3, "disagree": 0}, "on_each_pair's_order": {"agree": 2, "disagree": 0, "too_close_to_tell": 1}, "mean_difference": -0.147, "mean_absolute_difference_as_percent_of_the_mean_size": 30.1, "mean_absolute_difference_in_changes_between_members_as_percent_of_their_mean_size": 61.5}, "optB88-vdW against rev-vdW-DF2": {"on_each_member's_sign": {"agree": 3, "disagree": 0}, "on_each_pair's_order": {"agree": 2, "disagree": 0, "too_close_to_tell": 1}, "mean_difference": 0.0967, "mean_absolute_difference_as_percent_of_the_mean_size": 19.9, "mean_absolute_difference_in_changes_between_members_as_percent_of_their_mean_size": 30.8}, "RPBE against rev-vdW-DF2": {"on_each_member's_sign": {"agree": 2, "disagree": 1}, "on_each_pair's_order": {"agree": 1, "disagree": 1, "too_close_to_tell": 1}, "mean_difference": 0.42, "mean_absolute_difference_as_percent_of_the_mean_size": 86.3, "mean_absolute_difference_in_changes_between_members_as_percent_of_their_mean_size": 476.9}}}, {"quantity": "the barrier, as the rise from the reactants to the highest of them, the top and the products, in eV", "methods_and_checks": ["Plane-wave PAW DFT. rev-vdW-DF2 made the structures and vibrations, from starts that learned potentials proposed, and r²SCAN+rVV10, optB88-vdW and RPBE are single points on those structures. optB88-vdW is close kin to rev-vdW-DF2, so their agreement shows little, and RPBE has no dispersion, so it binds large fragments too weakly. A star marks what is adsorbed. Each fragment is alone in its cell on a clean face, where a film that grows is crowded and rough. Energies are electronic, with no zero-point energy unless they say so. Against 15 barriers of small molecules on Ru, Rh, Ir and NiAl, derived from measurements (three are those of functionals that match molecular beams, one of them RPBE), the mean absolute error was 0.41 eV (46% of the mean size) in rev-vdW-DF2, 0.50 (55%) in r²SCAN+rVV10, 0.35 (39%) in optB88-vdW and 0.16 (18%) in RPBE. On average rev-vdW-DF2 put the 7 from the gas 0.56 eV (77%) too low, the 5 splittings on the surface 0.29 eV (31%) too low and the 3 recombinations 0.28 eV (22%) too high. In rev-vdW-DF2, 29 differences between them of over 0.2 eV (0.87 on average) were 58% off, and 86% had the right sign. So rev-vdW-DF2 missed our pass mark (0.2 eV and 25%, with differences under 50% off and 85% right in sign). RPBE met it. Trends between faces are barely tested. No measured case had a halogen, a precursor or a large ligand, or was on Mo or a silicide. In all 26 whole reactions that were checked against tabulated enthalpies (of metal halides, carbonyls and RuO₄), all four methods put the way from the gaseous precursor to the film too far uphill, by a mean 1.6 to 1.9 eV a molecule (47% to 57% of the mean size). Their spread doesn't show this error, and how it's shared among the steps is unknown."], "members": [{"member": "Rh(100)", "note": "Rh(cyclo[CH2CHCHCHCHCH])* is 0.23 eV higher in rev-vdW-DF2 in the lowest pose found with no bond past the usual limit.", "rev-vdW-DF2": 0.77, "r²SCAN+rVV10": 0.79, "optB88-vdW": 0.83, "RPBE": 0.74}, {"member": "Rh(111)", "rev-vdW-DF2": 0.58, "r²SCAN+rVV10": 0.51, "optB88-vdW": 0.63, "RPBE": 1.04}, {"member": "Rh(211)", "note": "Rh(cyclo[CH2CHCHCHCHCH])* has a ring that lies on the slab, and holds its Rh by only one carbon, so it's well on the way to splitting.", "rev-vdW-DF2": 0.32, "r²SCAN+rVV10": 0.3, "optB88-vdW": 0.41, "RPBE": 0.42}], "agreement": {"margin": 0.05, "all methods but RPBE": {"on_each_member's_sign": {"agree": 3, "disagree": 0}, "on_each_pair's_order": {"agree": 3, "disagree": 0}}, "all methods": {"on_each_member's_sign": {"agree": 3, "disagree": 0}, "on_each_pair's_order": {"agree": 2, "disagree": 1}}, "r²SCAN+rVV10 against rev-vdW-DF2": {"on_each_member's_sign": {"agree": 3, "disagree": 0}, "on_each_pair's_order": {"agree": 3, "disagree": 0}, "mean_difference": -0.0233, "mean_absolute_difference_as_percent_of_the_mean_size": 6.6, "mean_absolute_difference_in_changes_between_members_as_percent_of_their_mean_size": 20.0}, "optB88-vdW against rev-vdW-DF2": {"on_each_member's_sign": {"agree": 3, "disagree": 0}, "on_each_pair's_order": {"agree": 3, "disagree": 0}, "mean_difference": 0.0667, "mean_absolute_difference_as_percent_of_the_mean_size": 12.0, "mean_absolute_difference_in_changes_between_members_as_percent_of_their_mean_size": 8.9}, "RPBE against rev-vdW-DF2": {"on_each_member's_sign": {"agree": 3, "disagree": 0}, "on_each_pair's_order": {"agree": 2, "disagree": 1}, "mean_difference": 0.177, "mean_absolute_difference_as_percent_of_the_mean_size": 35.3, "mean_absolute_difference_in_changes_between_members_as_percent_of_their_mean_size": 108.9}}}]}